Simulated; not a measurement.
{"formula": "C7H9BrCuN", "space_group": "C2/c", "property": "effective masses", "method": {"name": "r²SCAN+rVV10 without spin–orbit coupling or phonons, as the bare bands' conductivity masses, averaged over each edge's carriers at 300 K", "program": "The DFT code and BoltzTraP2 26.3.1"}, "notes": ["A carrier's mass is the harmonic mean over directions.", "The distance to the next band is the least at one k-point, among the states within 0.1 eV of the edge.", "A density-of-states mass gives the effective density of states at 300 K, and can lie under the conductivity mass where a band isn't parabolic.", "Values are capped at 50 mₑ. A heavier mass is only rough, and the interpolation's noise can make it far too light.", "The remaining notes are on the crystal's structure and ground state.", "r²SCAN binds monovalent Cu in halides too weakly against divalent Cu and the metal, by 0.3 to 0.5 eV for each Cu atom in our tests against measurement. So it makes the real CuCl, CuBr and CuI unstable, and halides with less Cu too stable.", "r²SCAN+rVV10 puts Cu's and Ag's filled d levels too high, so such a compound's gap is typically 0.6 to 1.1 eV too narrow, and can close."], "caution": "Some of these results are doubtful; see the notes after them.", "structure": {"cell": {"a": 13.174, "b": 14.903, "c": 7.913, "beta": 100.19}, "sites": [["N", "8f", 0.0973, 0.1874, 0.0525], ["H", "8f", 0.1116, 0.407, 0.3422], ["H", "8f", 0.0768, 0.3143, 0.5635], ["H", "8f", 0.0951, 0.2472, 0.287], ["H", "8f", 0.105, 0.1388, 0.8108], ["H", "8f", 0.0857, 0.4788, 0.1612], ["H", "8f", 0.2098, 0.3364, 0.6281], ["H", "8f", 0.163, 0.4201, 0.8887], ["H", "8f", 0.2138, 0.4495, 0.2478], ["H", "8f", 0.165, 0.2242, 0.5891], ["Cu", "8f", 0.0532, 0.0698, 0.1275], ["C", "8f", 0.1058, 0.2595, 0.1562], ["C", "8f", 0.1116, 0.1986, 0.8904], ["C", "8f", 0.1272, 0.345, 0.1024], ["C", "8f", 0.1348, 0.2811, 0.8244], ["C", "8f", 0.1347, 0.424, 0.2205], ["C", "8f", 0.1428, 0.3548, 0.9337], ["C", "8f", 0.1482, 0.2892, 0.6414], ["Br", "8f", 0.1326, 0.0396, 0.4344]], "relaxed_in": "r²SCAN+rVV10", "starting_structure": "a measured one from the Crystallography Open Database"}, "values": {"electron_mass_mₑ": 2.0, "electron_masses_by_direction_mₑ": {"at 25° from the normal to the ab plane": 1.6, "along b": 2.0, "at 4° from [10−1]": 2.6}, "electron_density_of_states_mass_mₑ": 1.8, "effective_density_of_conduction_states_at_300_K_per_cm3": 6e+19, "conduction_bottom_at": "Γ", "distance_to_the_next_conduction_band_eV": 0.25, "hole_mass_mₑ": 8.1, "hole_masses_by_direction_mₑ": {"along c": 2.7, "along b": "over 50", "normal to the bc plane": "over 50"}, "hole_density_of_states_mass_mₑ": 10, "effective_density_of_valence_states_at_300_K_per_cm3": 8.3e+20, "valence_top_at": "Γ", "distance_to_the_next_valence_band_eV": 0.02}, "ground_state": {"method": "r²SCAN+rVV10", "program": "dft", "energy_above_hull_meV_per_atom": 156, "magnetic_order": "none"}, "notes_on_the_results": {"notes": ["Holes, whose edge lies at Γ: 2.72 mₑ along c, 690 along b and 1100 normal to the bc plane, with a harmonic mean of 8.10. Their density-of-states mass, with all bands and valleys, is 10.3 mₑ. At the edge's own wavevector, the next band lies 0.05 eV lower. Among the states within 0.1 eV of the edge, that vertical distance falls to about 0.02 eV.", "The gap of these bands, 1.47 eV, is well under HSE06's with spin–orbit coupling, 2.71, so their edges may be other states than the real ones, or have other shapes.", "The remaining notes are on the crystal's structure and ground state.", "Its volume ends 9% smaller than in the measured structure from which it began. The calculation leaves out thermal and zero-point expansion."], "on_the_method": {"known_error": "We have no test on bands as narrow as its holes', whose masses depend strongly on the functional, and whose real carriers often hop as small polarons."}}, "run_times": {"this_property": ["r²SCAN+rVV10 single point with band energies, 5 runs (76 atoms, 12 k-points): from 18 s (bands at 22 k-points) to 1.7 min (bands at 320 k-points) on 16 vCPUs (AMD EPYC), summing to 4.7 min.", "BoltzTraP2, band interpolation and Boltzmann transport (76 atoms, 9 bands, 204 irreducible k-points): 6 s on 4 vCPUs (AMD EPYC).", "Together these used 75 vCPU-minutes."]}}